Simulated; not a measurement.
{"formula": "Ba4AsPBr2", "space_group": "P2/m", "property": "spin–orbit splittings at the band edges", "method": {"name": "r²SCAN with spin–orbit coupling", "program": "dft", "known_error": "In our tests on 11 semiconductors with no atom heavier than tellurium, r²SCAN's split-off energies were typically 5% under the measured ones (in Carrier and Wei, arXiv:cond-mat/0403409), while its gaps are usually too narrow, and its spin splittings have had only one test against measurement (Sakano et al., arXiv:1205.3005)."}, "notes": ["The bands, and so the gap, were made self-consistent with spin–orbit coupling, with no atom moved.", "The crystal has an inversion, which with time reversal keeps every level twofold, so no band's spins are split.", "Coordinates of k are in the reciprocal axes of the conventional cell.", "The remaining notes are on the crystal's structure and ground state.", "The gap in r²SCAN+rVV10 is typically 20 to 30% too narrow, by our tests."], "caution": "Some of these results are doubtful; see the notes after them.", "structure": {"cell": {"a": 8.172, "b": 4.717, "c": 8.235, "beta": 109.32}, "sites": [["Ba", "2m", 0.2642, 0, 0.783], ["Ba", "2n", 0.2429, 0.5, 0.2185], ["As", "1a", 0, 0, 0], ["P", "1e", 0.5, 0.5, 0], ["Br", "1f", 0, 0.5, 0.5], ["Br", "1g", 0.5, 0, 0.5]], "relaxed_in": "r²SCAN+rVV10", "starting_structure": "a calculated one from the Alexandria database"}, "values": {"r²SCAN_gap_without_the_coupling_eV": 1.37, "r²SCAN_gap_with_the_coupling_eV": 1.35, "valence_top_at": "Γ", "conduction_bottom_at": "zone-boundary point k = (0.5, 0.5, −0.5)", "valence_spin_splitting_meV": 0, "valence_spin_splitting_coefficient_α_eV_Å": 0, "conduction_spin_splitting_meV": 0, "conduction_spin_splitting_coefficient_α_eV_Å": 0}, "ground_state": {"method": "r²SCAN+rVV10", "program": "dft", "energy_above_hull_meV_per_atom": 1, "magnetic_order": "none"}, "notes_on_the_results": {"notes": ["Without the coupling, the valence edge at Γ has three levels within 136 meV. With it, the second pair of levels there lies 115 meV lower than the first, and the third 176 meV lower. The closest fit to one threefold level has a split-off energy of 79 meV. That doesn't count as a value, since without the coupling another level lies only 23 meV beyond them, and may be among those pairs.", "Without the coupling, the conduction edge isn't a threefold level that lies clear of the other bands, so it gets no split-off energy."]}, "run_times": {"this_property": ["r²SCAN single point, 2 runs (8 atoms): 9 s (32 k-points) and 15 s (120 k-points) on 4 vCPUs (Intel Xeon).", "r²SCAN single point with band energies, 2 runs (8 atoms, 32 k-points): 25 s (bands at 88 k-points) and 36 s (bands at 20 k-points) on 4 vCPUs (Intel Xeon).", "r²SCAN+SOC single point with band energies (8 atoms, 32 k-points, with a search for the band edges over many further k-points): 12 s on 16 vCPUs (AMD EPYC).", "Together these used 8.9 vCPU-minutes."]}}